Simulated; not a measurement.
{"material": "amorphous SiO₂/largely crystalline HfO₂ with an oxide layer of W", "family": "dipole layers between amorphous silica and largely crystalline hafnia", "design": {"dopant": "W", "codopant": null, "share": 50}, "added_cations_1e14_per_cm2": {"W": 7.26}, "method": "Learned potentials made this structure. NEP89 quenched the two films, and PET-MAD relaxed them, and then, with every mass set to 25 u, melted the middle of the stack at 5000 K, held it at 3200 K for 4.5 ps, cooled it to 1400 K in 9 ps and then to 100 K, and relaxed it. r²SCAN at 500 eV (PAW, Γ point, dipole correction) then relaxed it for up to 12 steps, towards 0.12 eV/Å. Atoms tagged 0 stayed where the potentials put them, and those tagged 2 moved as one body. The undoped stacks' and crystalline oxides' values were calculated beforehand in the DFT code, with the same PAW files. A threshold shift is the vacuum step of a blank, which is the same stack with a layer of HfO₂, less this stack's.", "check_against_measurements": "This method missed its check: for six elements, differences between mean shifts were 0.32 V off, where 0.25 was allowed and predicting no change gives 0.44. That supports a large change's direction, and not its size. The other quantities are unchecked. No measured shift was compared for W.", "limits": "There is no silicon channel, gate metal or fixed charge, and the layer was put at the interface by hand. The potentials have no explicit long-range electrostatics. PET-MAD's energies favour large dipoles more than r²SCAN's do, so it probably exaggerates differences between layers. The slab's free faces can set its gap. The melt's height is fixed by an assumed volume for each oxide, which the added thickness mostly repeats.", "note": "This is one small glass. Its step scatters from glass to glass by 0.6 to 1.2 V, depending on the layer, so only the mean of many is a prediction. A state's shares are as the DFT code divides it among the atoms, and another division would give other shares.", "zero_of_the_shifts": "The blank only adds HfO₂ to HfO₂, which should shift nothing, yet its vacuum step lies 0.26 ± 0.05 V from that of the stack with no layer, for an unknown cause. So the zero of these shifts is unsure by about that much, and those from the blank were mostly more negative than the measured ones. This layer's mean shift is negative from the blank and positive from the stack with no layer, so the calculation doesn't show which way it moves a threshold.", "threshold_shift_of_all_cells_V": {"mean": -0.239, "standard_error": 0.08, "cells": 127, "mean_from_the_stack_with_no_layer": 0.022}, "r2SCAN": {"vacuum_step_hafnia_less_silica_eV": -0.511, "slab_gap_eV": 2.739, "highest_filled_state_shares": {"O": 0.95, "Si": 0.0, "Hf": 0.04, "W": 0.0}, "lowest_empty_state_shares": {"O": 0.38, "Si": 0.01, "Hf": 0.01, "W": 0.6}, "threshold_shift_V": -0.373, "largest_force_left_eV_per_angstrom": 0.145, "dopants": {"W": {"effective_coordination_number": 4.06, "oxygen_bond_angstrom": 1.82, "share_of_its_oxygens_on_Si": 0.12, "share_of_its_oxygens_on_Hf": 0.47}}, "Si_O_Si_bridges": 46, "oxygens_on_one_Si": 4, "O_O_bonds": 0}, "structure_from_the_learned_potentials": {"cell_angstrom": [10.5, 10.5, 31.0], "elements": "O Si O O O O Si O O O Si O O Si O O Si Si Si O O Si O O O Si Si O Si O O O Si O O Si Si O O Si O Si O Si O O O O Si Si O O Si O O Si O O Si O O O O O O O Si O O O Si O O O Hf O O O O O Hf O O Hf O O Hf O O O Hf O O O Hf O O O Hf O Hf O O O O O O O O O O O Hf O O Hf Hf Hf O O Hf O O Hf Hf Hf Hf Hf Hf Hf O O O Hf Hf Hf O O O O O O Hf O W O W O O O O O O O O O O O W O O O O W W O O W O O W O O O W O", "tags": "01001000101100110111010010110011010010011000100000010010000101110110111111221222111211221221211221211122211212222211212222212122211111112111121211111111111111111111111111111111", "positions_angstrom": [[7.891, 5.193, 6.499], [9.248, 1.879, 10.574], [6.822, 0.282, 8.229], [1.609, 0.13, 8.179], [1.934, 1.368, 10.454], [0.536, 1.276, 6.058], [8.693, 3.921, 7.163], [8.406, 7.182, 8.2], [4.112, 10.371, 14.591], [0.491, 7.145, 8.092], [8.863, 4.714, 10.28], [7.749, 1.878, 10.024], [2.058, 3.404, 5.549], [9.74, 7.282, 9.139], [9.761, 6.076, 10.251], [7.296, 9.361, 10.171], [4.563, 2.6, 8.438], [2.381, 7.45, 11.651], [3.284, 4.718, 11.595], [7.399, 5.115, 10.862], [5.439, 8.671, 7.932], [8.706, 9.496, 10.958], [3.94, 5.146, 5.41], [1.858, 6.798, 5.82], [2.982, 4.849, 9.98], [4.308, 0.776, 6.109], [5.928, 5.765, 10.954], [8.624, 8.882, 12.522], [6.03, 9.64, 9.082], [7.02, 7.79, 6.026], [3.532, 8.434, 12.239], [4.119, 1.046, 12.236], [7.302, 1.797, 8.495], [9.722, 8.68, 9.976], [4.41, 7.724, 5.664], [0.564, 7.515, 6.496], [5.01, 8.606, 11.598], [9.622, 7.086, 5.868], [4.414, 2.258, 5.36], [3.247, 1.96, 11.214], [9.279, 0.481, 11.41], [1.221, 1.483, 8.982], [6.127, 2.892, 8.535], [3.434, 6.524, 6.146], [4.907, 4.838, 11.818], [3.928, 3.719, 7.483], [5.436, 10.142, 5.752], [4.317, 1.161, 7.7], [8.194, 6.815, 6.62], [3.628, 3.622, 5.894], [8.135, 2.38, 7.211], [2.53, 5.958, 12.303], [0.884, 2.815, 6.478], [3.536, 6.479, 7.756], [10.151, 1.576, 9.275], [1.424, 10.497, 6.557], [8.848, 4.271, 8.724], [2.868, 0.084, 5.821], [5.616, 8.594, 6.315], [9.483, 3.415, 11.107], [0.703, 9.109, 6.239], [5.914, 7.265, 11.578], [2.794, 3.263, 12.068], [4.866, 9.51, 10.225], [10.112, 3.799, 6.39], [4.168, 2.411, 9.976], [3.629, 6.172, 9.289], [1.507, 2.741, 7.994], [5.244, 6.013, 9.505], [5.777, 9.48, 12.731], [5.038, 0.339, 13.362], [2.854, 7.369, 10.081], [3.044, 0.911, 22.019], [2.381, 5.349, 17.505], [10.067, 0.679, 24.11], [8.319, 10.063, 23.824], [8.28, 6.014, 20.041], [6.567, 9.741, 25.635], [8.318, 7.339, 23.631], [8.314, 2.09, 23.624], [1.401, 2.214, 21.563], [7.842, 5.381, 15.526], [10.459, 10.37, 18.144], [4.816, 8.593, 25.212], [8.576, 0.815, 19.933], [6.293, 2.512, 17.937], [1.316, 8.595, 25.216], [1.315, 4.816, 23.826], [7.579, 7.507, 17.395], [4.816, 10.064, 23.821], [8.316, 3.34, 25.21], [6.864, 3.472, 21.908], [8.317, 4.814, 23.824], [2.68, 3.646, 21.13], [8.227, 7.397, 21.372], [3.067, 2.048, 25.58], [3.071, 7.299, 25.588], [3.619, 3.168, 18.412], [6.566, 5.928, 24.115], [2.977, 6.366, 22.018], [4.842, 7.031, 21.292], [1.092, 5.768, 19.956], [4.814, 4.816, 23.825], [6.563, 7.3, 25.583], [6.565, 2.048, 25.578], [10.111, 3.312, 21.424], [4.001, 8.919, 20.973], [4.812, 7.34, 23.628], [4.8, 5.061, 20.493], [4.814, 2.09, 23.624], [10.063, 2.047, 25.583], [1.316, 10.065, 23.823], [3.066, 0.679, 24.109], [1.313, 7.342, 23.634], [7.776, 0.06, 17.588], [8.325, 2.163, 21.518], [8.318, 8.592, 25.214], [2.96, 4.95, 19.487], [3.065, 9.741, 25.636], [1.313, 2.092, 23.626], [4.815, 3.34, 25.21], [10.068, 9.739, 25.639], [10.064, 7.297, 25.592], [1.121, 7.185, 21.486], [10.066, 5.93, 24.118], [10.197, 9.933, 20.306], [1.314, 3.343, 25.212], [6.568, 0.677, 24.108], [3.065, 5.931, 24.117], [3.144, 8.801, 19.022], [10.004, 6.015, 21.943], [3.635, 6.914, 19.419], [10.052, 8.53, 21.764], [9.727, 4.754, 19.979], [4.858, 0.237, 21.177], [4.974, 3.57, 21.786], [6.565, 4.489, 25.638], [6.407, 8.229, 20.504], [10.116, 0.788, 21.966], [8.722, 8.706, 19.69], [1.378, 8.695, 20.0], [10.065, 4.488, 25.64], [6.964, 9.022, 18.698], [3.064, 4.489, 25.64], [7.849, 1.686, 18.387], [10.2, 6.105, 13.546], [4.287, 9.207, 16.11], [1.059, 1.308, 19.786], [0.564, 3.601, 18.516], [5.066, 8.78, 17.824], [0.71, 3.873, 15.712], [8.812, 0.207, 14.924], [2.716, 9.16, 17.004], [0.891, 8.009, 11.908], [9.383, 5.338, 17.784], [6.037, 0.355, 19.333], [9.261, 2.161, 17.313], [4.539, 0.812, 16.912], [0.496, 1.571, 17.995], [4.294, 7.712, 15.317], [8.64, 7.985, 14.823], [8.297, 3.167, 19.601], [4.896, 2.176, 20.443], [10.228, 7.805, 13.444], [0.698, 4.954, 17.015], [1.749, 1.507, 16.861], [0.868, 8.412, 14.55], [7.581, 9.774, 14.258], [0.121, 6.563, 16.194], [6.524, 0.891, 13.806], [4.587, 1.658, 18.449], [6.643, 0.682, 22.026], [3.539, 0.34, 19.296], [6.553, 6.297, 22.107], [8.696, 6.59, 16.343], [6.44, 9.378, 15.543]]}, "structure_after_r2SCAN": {"cell_angstrom": [10.5, 10.5, 31.0], "elements": "O Si O O O O Si O O O Si O O Si O O Si Si Si O O Si O O O Si Si O Si O O O Si O O Si Si O O Si O Si O Si O O O O Si Si O O Si O O Si O O Si O O O O O O O Si O O O Si O O O Hf O O O O O Hf O O Hf O O Hf O O O Hf O O O Hf O O O Hf O Hf O O O O O O O O O O O Hf O O Hf Hf Hf O O Hf O O Hf Hf Hf Hf Hf Hf Hf O O O Hf Hf Hf O O O O O O Hf O W O W O O O O O O O O O O O W O O O O W W O O W O O W O O O W O", "tags": "01001000101100110111010010110011010010011000100000010010000101110110111111221222111211221221211221211122211212222211212222212122211111112111121211111111111111111111111111111111", "positions_angstrom": [[7.891, 5.193, 6.499], [9.259, 1.919, 10.552], [6.822, 0.282, 8.229], [1.609, 0.13, 8.179], [1.928, 1.391, 10.456], [0.536, 1.276, 6.058], [8.693, 3.921, 7.163], [8.406, 7.182, 8.2], [4.556, 11.125, 14.691], [0.491, 7.145, 8.092], [8.851, 4.736, 10.274], [7.755, 1.897, 10.018], [2.058, 3.404, 5.549], [9.74, 7.282, 9.139], [9.762, 6.086, 10.251], [7.314, 9.394, 10.175], [4.563, 2.6, 8.438], [2.376, 7.471, 11.615], [3.284, 4.75, 11.598], [7.393, 5.154, 10.857], [5.439, 8.671, 7.932], [8.736, 9.537, 10.931], [3.94, 5.146, 5.41], [1.858, 6.798, 5.82], [2.999, 4.875, 9.979], [4.308, 0.776, 6.109], [5.93, 5.83, 10.984], [8.708, 9.002, 12.51], [6.03, 9.64, 9.082], [7.02, 7.79, 6.026], [3.51, 8.432, 12.239], [4.205, 1.111, 12.151], [7.302, 1.797, 8.495], [9.723, 8.702, 9.936], [4.41, 7.724, 5.664], [0.564, 7.515, 6.496], [5.007, 8.662, 11.675], [9.622, 7.086, 5.868], [4.414, 2.258, 5.36], [3.244, 1.997, 11.201], [9.337, 0.522, 11.367], [1.221, 1.483, 8.982], [6.127, 2.892, 8.535], [3.434, 6.524, 6.146], [4.902, 4.892, 11.83], [3.928, 3.719, 7.483], [5.436, 10.142, 5.752], [4.317, 1.161, 7.7], [8.194, 6.815, 6.62], [3.628, 3.622, 5.894], [8.135, 2.38, 7.211], [2.497, 5.983, 12.279], [0.884, 2.815, 6.478], [3.536, 6.479, 7.756], [10.146, 1.61, 9.241], [1.424, 10.497, 6.557], [8.848, 4.271, 8.724], [2.868, 0.084, 5.821], [5.616, 8.594, 6.315], [9.482, 3.446, 11.099], [0.703, 9.109, 6.239], [5.927, 7.322, 11.622], [2.793, 3.294, 12.064], [4.895, 9.519, 10.254], [10.112, 3.799, 6.39], [4.14, 2.465, 9.958], [3.639, 6.201, 9.292], [1.507, 2.741, 7.994], [5.25, 6.074, 9.53], [5.68, 9.525, 12.854], [5.256, 0.556, 13.247], [2.839, 7.396, 10.051], [3.503, 2.058, 22.182], [2.847, 6.499, 17.65], [10.524, 1.834, 24.281], [8.776, 11.218, 23.994], [8.766, 7.127, 20.215], [7.024, 10.896, 25.806], [8.775, 8.494, 23.802], [8.772, 3.244, 23.794], [1.859, 3.332, 21.732], [8.05, 6.225, 16.004], [10.937, 11.464, 18.302], [5.273, 9.748, 25.383], [9.008, 1.91, 20.093], [6.778, 3.568, 18.053], [1.773, 9.75, 25.386], [1.772, 5.972, 23.996], [8.055, 8.56, 17.614], [5.273, 11.219, 23.991], [8.773, 4.495, 25.38], [7.344, 4.61, 22.064], [8.774, 5.969, 23.994], [3.108, 4.772, 21.265], [8.687, 8.513, 21.538], [3.524, 3.203, 25.75], [3.528, 8.454, 25.759], [4.103, 4.267, 18.541], [7.023, 7.083, 24.285], [3.43, 7.498, 22.185], [5.302, 8.15, 21.463], [1.55, 6.892, 20.102], [5.271, 5.971, 23.995], [7.02, 8.455, 25.754], [7.022, 3.203, 25.748], [10.567, 4.427, 21.604], [4.488, 10.052, 21.134], [5.27, 8.496, 23.799], [5.248, 6.181, 20.675], [5.271, 3.245, 23.794], [10.52, 3.202, 25.753], [1.773, 11.22, 23.993], [3.523, 1.834, 24.279], [1.77, 8.498, 23.804], [8.256, 1.164, 17.726], [8.781, 3.273, 21.686], [8.775, 9.748, 25.385], [3.429, 6.055, 19.648], [3.522, 10.896, 25.806], [1.77, 3.247, 23.796], [5.272, 4.495, 25.38], [10.525, 10.894, 25.81], [10.521, 8.452, 25.762], [1.582, 8.305, 21.653], [10.523, 7.085, 24.288], [10.652, 11.043, 20.496], [1.772, 4.498, 25.382], [7.025, 1.832, 24.278], [3.522, 7.086, 24.287], [3.595, 9.919, 19.228], [10.478, 7.141, 22.114], [4.072, 8.029, 19.6], [10.516, 9.654, 21.943], [10.208, 5.865, 20.18], [5.315, 1.392, 21.336], [5.461, 4.682, 21.952], [7.022, 5.644, 25.808], [6.87, 9.32, 20.648], [10.562, 1.915, 22.136], [9.178, 9.834, 19.872], [1.843, 9.827, 20.19], [10.522, 5.643, 25.81], [7.435, 10.144, 18.875], [3.521, 5.644, 25.81], [8.354, 2.791, 18.53], [10.397, 6.512, 13.906], [4.715, 10.121, 16.314], [1.501, 2.397, 19.974], [1.107, 4.678, 18.693], [5.538, 9.84, 18.011], [1.278, 4.906, 15.899], [9.189, 0.849, 14.687], [3.146, 10.179, 17.202], [0.89, 8.047, 11.835], [9.85, 6.311, 18.018], [6.47, 1.44, 19.49], [9.766, 3.268, 17.458], [4.968, 1.875, 17.036], [0.997, 2.652, 18.157], [4.692, 8.555, 15.674], [8.91, 8.619, 14.921], [8.766, 4.264, 19.75], [5.357, 3.313, 20.585], [10.383, 8.158, 13.466], [1.196, 6.0, 17.187], [2.258, 2.54, 17.038], [1.077, 9.014, 14.326], [7.948, 10.286, 14.288], [0.454, 7.522, 16.341], [6.837, 1.052, 13.319], [5.056, 2.74, 18.555], [7.098, 1.836, 22.187], [3.991, 1.47, 19.451], [7.013, 7.424, 22.271], [9.037, 7.442, 16.647], [6.864, 10.257, 15.672]]}, "run_times": ["melt and quench of 2 cells with the learned potential PET-MAD, 64 runs (176 atoms): 2,266 to 5,828 s each on 4 vCPUs (AMD EPYC, Intel Xeon).", "r²SCAN relaxation, 126 runs (176 atoms): 113 to 816 s each on 16 vCPUs (AMD EPYC, Intel Xeon).", "HSE06 single point, 4 runs (176 atoms): 574 to 992 s each on 16 vCPUs (AMD EPYC, Intel Xeon).", "r²SCAN relaxation (176 atoms): 554 s on 16 vCPUs (AMD EPYC)."]}